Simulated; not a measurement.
{"formula": "ZnAlPSe", "space_group": "R3m", "property": "band gap under pressure", "method": {"name": "r²SCAN, from cells of slightly less and more volume with the shape and atoms relaxed, at 0 K", "program": "dft", "known_error": "In our tests of r²SCAN on nine mostly stiff crystals without moments, the gap's dE/d ln V was on average 1.0 eV from the measured one and its dE/dP 7 meV per GPa, though a soft crystal's error per GPa can be many times that."}, "notes": ["The remaining notes are on the crystal's structure and ground state.", "The gap in r²SCAN is typically 20 to 30% too narrow, by our tests."], "structure": {"cell": {"a": 3.924, "c": 19.337}, "sites": [["Zn", "3a", 0, 0, 0], ["Al", "3a", 0, 0, 0.4908], ["P", "3a", 0, 0, 0.1207], ["Se", "3a", 0, 0, 0.617]], "relaxed_in": "r²SCAN", "starting_structure": "a calculated one, made by putting other elements into a structure from the Materials Project or the Crystallography Open Database and relaxing it with the learned potential PET-OMat"}, "values": {"gap_slope_with_pressure_meV_per_GPa": -24.4, "gap_slope_with_log_volume_eV": 1.89, "least_direct_gap_slope_with_log_volume_eV": -4.75, "hydrostatic_bulk_modulus_GPa": 77.4}, "ground_state": {"method": "r²SCAN", "program": "dft", "energy_above_hull_meV_per_atom": 9, "band_gap_eV": 2.49, "magnetic_order": "none"}, "notes_on_the_results": {"notes": ["With 2% less and more volume (steps of 0.02 in ln V), and the shape and atoms relaxed, the pressure changes by +1.61 and −1.48 GPa, which is a bulk modulus of 77.4 GPa. Each 1% of volume changes a by 0.34% and c by 0.32%.", "The r²SCAN gap changes by −39 meV when squeezed and by +37 meV when stretched, so dE/d ln V is 1.89 eV and dE/dP is −24.4 meV per GPa.", "The least direct gap changes by +94 meV when squeezed and by −96 meV when stretched, so its dE/d ln V is −4.75 eV and its dE/dP is 61.4 meV per GPa."]}, "run_times": {"this_property": ["r²SCAN relaxation in a fixed cell, 5 runs (4 atoms, 500 k-points): from 7 s (1 step) to 19 s (4 steps) on 4 vCPUs (AMD EPYC), summing to 64 s.", "r²SCAN single point with band energies, 3 runs (4 atoms, 108 k-points): from 6 s (bands at 35 k-points) to 10 s (bands at 46 k-points) on 4 vCPUs (AMD EPYC), summing to 23 s.", "Together these used 5.8 vCPU-minutes."]}}